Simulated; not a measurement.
{"formula": "Ti2Ta8Ru", "space_group": "C2/m", "property": "relaxed structure and formation energy", "method": {"name": "r²SCAN", "program": "dft", "known_error": "On alloys and other crystals with few anions or none in our tests, it missed measured formation enthalpies by 0.05 eV per atom and volumes by 1.5% on average. Its competing phases and elements may have used any of our builds. Put on one zero, their energies agreed within 0.13 meV per atom in nine of ten, but about one magnetic run in fifty ended in another state."}, "notes": ["A learned potential took the relaxation's first steps, and DFT finished it. No distortion of lower symmetry was looked for, except any that an order of spins or orbitals brings, so the crystal may be unstable against one.", "The values with spin–orbit coupling rest on a further run, with no atom moved and the spins started along c. All the others leave it out.", "The hull is built from a list of measured and predicted phases of these elements, in the same method. Most of those were relaxed by a learned potential and then loosely by DFT, which in a few left the potential's cell as it was.", "In our tests the cohesive energies of 22 transition metals missed by 0.4 eV per atom on average, and a compound carries its elements' errors in proportion.", "The states at the Fermi level are averaged over about 0.1 eV.", "A label such as Ta1 counts that element's sites, in the structure's order.", "The formation energy is relative to ω-Ti (lower in r²SCAN than its usual form), bcc Ta and hcp Ru.", "Our list of phases has no other structure of this formula, so none was compared."], "caution": "Some of these results are doubtful; see the notes after them.", "structure": {"cell": {"a": 15.359, "b": 4.588, "c": 5.407, "beta": 90.01}, "sites": [["Ti", "4i", 0.36, 0, 0.8137], ["Ta", "4i", 0.089, 0, 0.442], ["Ta", "4i", 0.1766, 0, 0.9076], ["Ta", "4i", 0.2719, 0, 0.3574], ["Ta", "4i", 0.4558, 0, 0.2675], ["Ru", "2a", 0, 0, 0]], "relaxed_in": "r²SCAN", "before_relaxation": {"source": "a calculated one from the Alexandria database", "space_group": "C2/m", "cell": {"a": 15.378, "b": 4.616, "c": 5.427, "beta": 90.11}, "sites": [["Ti", "4i", 0.3603, 0, 0.8136], ["Ta", "4i", 0.0892, 0, 0.443], ["Ta", "4i", 0.1772, 0, 0.9081], ["Ta", "4i", 0.2722, 0, 0.358], ["Ta", "4i", 0.4557, 0, 0.2683], ["Ru", "2a", 0, 0, 0]]}}, "values": {"formation_energy_eV_per_atom": -0.08, "energy_above_hull_meV_per_atom": 84, "cohesive_energy_eV_per_atom": 7.29, "band_gap_eV": 0.0, "states_at_fermi_level_per_eV_per_atom": 1.16, "unenhanced_sommerfeld_coefficient_mJ_per_K2_per_mol_of_atoms": 2.75, "density_g_per_cm3": 14.33, "volume_Å3_per_atom": 17.32, "magnetic_order": "antiferromagnetic", "kind_of_order_is_decided_in_this_method": false, "net_moment_μB_per_formula_unit": 0.0, "formation_energy_with_spin_orbit_eV_per_atom": -0.088, "band_gap_with_spin_orbit_eV": 0.0, "states_at_fermi_level_with_spin_orbit_per_eV_per_atom": 1.18, "dimensions_of_bonding": 3, "is_polar": false, "nearest_neighbours_Å": {"Ta–Ru": 2.75, "Ti–Ta": 2.79}, "neighbours": {"Ti": "12 Ta at 2.79 to 3.30 Å and 2 Ru at 3.30 Å", "Ta1": "2 Ru at 2.75 and 3.31 Å, 2 Ti at 2.79 Å and 10 Ta at 2.80 to 3.32 Å", "Ta2": "1 Ru at 2.76 Å, 3 Ti (2 at 2.80 and 1 at 2.86 Å) and 10 Ta at 2.82 to 3.37 Å", "Ta3": "4 Ti (1 at 2.81, 2 at 3.20 and 1 at 3.24 Å) and 10 Ta (7 at 2.82 to 2.87 and 3 at 3.32 Å)", "Ta4": "2 Ru at 2.80 Å, 9 Ta at 2.86 to 3.21 Å and 3 Ti (2 at 2.86 and 1 at 3.30 Å)", "Ru": "10 Ta (8 at 2.75 to 2.80 and 2 at 3.31 Å) and 4 Ti at 3.30 Å"}, "lowest_mixture_of_other_formulas": [{"formula": "Ta", "space_group": "P-42_1m", "share_of_atoms": 0.727, "formation_energy_eV_per_atom": -0.01, "lies_below_the_elements_reference": true, "structure_is_from": "the Materials Project"}, {"formula": "Ti3Ru2", "space_group": "I4/mmm", "share_of_atoms": 0.182, "formation_energy_eV_per_atom": -0.688, "structure_is_from": "our own calculations"}, {"formula": "Ti4Ru", "space_group": "R-3m", "share_of_atoms": 0.091, "formation_energy_eV_per_atom": -0.348, "structure_is_by_analogy": true}], "energy_above_that_mixture_meV_per_atom": 84}, "notes_on_the_results": {"notes": ["The magnetic order is undecided, since the lowest states are too close to rank with confidence. DFT often gives a metal weak moments that the real one lacks, so this one's may not be real."]}, "run_times": {"relaxation_and_ground_state": ["The learned potential PET-MAD, first guess at the structure, which DFT may not use (11 atoms): 14 s on 4 vCPUs (AMD EPYC).", "r²SCAN single point, 4 runs (11 atoms): from 12 s (192 k-points, light settings) to 46 s (60 k-points, spin-polarised) on 4 vCPUs (AMD EPYC), summing to 88 s.", "r²SCAN single point, 15 runs: from 13 s (11 atoms, 192 k-points, spin-polarised, light settings) to 68 s (11 atoms, 480 k-points, spin-polarised) on 16 vCPUs, summing to 6.2 min.", "r²SCAN relaxation, 3 runs (11 atoms): from 15 s (192 k-points, 6 steps) to 99 s (480 k-points, spin-polarised, 4 steps) on 16 vCPUs (AMD EPYC), summing to 2.3 min.", "r²SCAN single point with band energies (11 atoms, 480 k-points, bands at 356 k-points, spin-polarised): 76 s on 16 vCPUs (AMD EPYC).", "r²SCAN single point with density of states (11 atoms, 120 k-points, 960-point k-mesh for the density of states, spin-polarised): 45 s on 16 vCPUs (AMD EPYC).", "r²SCAN+SOC single point with density of states (11 atoms, 120 k-points, 960-point k-mesh for the density of states): 2.8 min on 16 vCPUs (AMD EPYC).", "Together these used 3.7 vCPU-hours."]}}